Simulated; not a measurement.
{"formula": "BaAu2GeSe2S2", "space_group": "C2", "property": "band gap", "method": {"name": "HSE06, without phonons or spin–orbit coupling, but for the values that name the coupling", "program": "dft", "known_error": "In our tests on 150 semiconductors to which it gave 1 to 4 eV, HSE06 missed the measured gap by 0.3 eV on average, and was up to about 1 eV too narrow in ionic ones."}, "notes": ["The change that spin–orbit coupling makes to the gap is from HSE06 made self-consistent with it.", "Coordinates of k are in the reciprocal axes of the conventional cell."], "values": {"band_gap_eV": 1.41, "gap_type": "indirect", "valence_top_at": "zone-boundary point k = (0, 1, 0)", "conduction_bottom_at": "Γ", "least_direct_gap_eV": 1.45, "least_direct_gap_at": "zone-boundary point k = (0, 1, 0)", "band_gap_with_spin_orbit_eV": 1.36, "least_direct_gap_with_spin_orbit_eV": 1.41}, "structure": {"cell": {"a": 10.112, "b": 8.171, "c": 6.518, "beta": 129.05}, "sites": [["Ba", "2a", 0, 0, 0], ["Au", "2b", 0, 0.325, 0.5], ["Au", "2b", 0, 0.6818, 0.5], ["Ge", "2a", 0, 0.4899, 0], ["Se", "4c", 0.1812, 0.6623, 0.3743], ["S", "4c", 0.164, 0.3319, 0.96]], "relaxed_in": "r²SCAN+rVV10", "starting_structure": "a calculated one from the Open Quantum Materials Database"}, "ground_state": {"method": "r²SCAN+rVV10", "program": "dft", "energy_above_hull_meV_per_atom": 30, "band_gap_eV": 0.91, "band_gap_with_spin_orbit_eV": 0.87, "magnetic_order": "none"}, "run_times": {"this_property": ["HSE06 single point with band energies, 2 runs (8 atoms, bands at 1 k-point): 12 s (3×3×3 k-mesh) and 21 s (4×4×4 k-mesh) on 16 vCPUs (AMD EPYC).", "HSE06+SOC single point with band energies (8 atoms, 3×3×3 k-mesh, bands at 1 k-point): 77 s on 16 vCPUs (AMD EPYC).", "Together these used 29 vCPU-minutes."]}}